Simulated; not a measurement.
{"film": "NiSi2", "face": "NiSi₂(111)", "precursor": "Ni(CH2CHCH2)2", "co_reactants": ["SiCl4", "H2"], "about": "A calculated cycle of thermal atomic layer deposition (ALD), in growth on one face of the film itself, so it says nothing of nucleation on another material. Its values are calculated, and use a measurement only where they say so. The precursor and the process may never have been tried, and volatility wasn't calculated. * marks an adsorbed species, (g) a gas and (s) a solid. Formulas show which atoms are joined, and no multiple bonds.", "caveat": "In rev-vdW-DF2's tests of this slab with Cl, CO and an adatom, a finer k-mesh than the energies' moved an energy of adsorption by up to 0.02 eV (2.5%), a wider cell (where the site was the same) by 0.009 eV (1.1%), and more held layers by 0.01 eV (1.2%), where the percentages are of those energies' mean size.", "series": ["Thermal ALD on NiSi₂(111) with SiCl4 and then H2, in which the metal's precursor changes", "Thermal ALD on NiSi₂(111) from Ni(CH2CHCH2)2, in which the co-reactant changes", "Thermal ALD from Ni(CH2CHCH2)2 and SiCl4 and then H2, in which the film or its face changes"], "conditions": "Ni(CH2CHCH2)2 at 10 Pa for 2 s, then SiCl4 at 100 Pa for 10 s, then H2 at 100 Pa for 10 s, each followed by 5 s in vacuum.", "method": {"slab": "The slab was cut from the crystal at rev-vdW-DF2's lattice (a = 5.437 Å), and is 10.9 Å thick, with its lowest 50% of atoms held and Si outermost. In rev-vdW-DF2 it had the lowest surface energy of 18 endings of 9 low-index faces that aren't polar, each in its smallest cell, at chemical potentials midway between those of the film's equilibria with its two neighbouring solids.", "dft": "Plane-wave PAW DFT in our DFT code. Each adsorbed fragment and each step was calculated alone on a slab about 11 to 14 Å wide. Learned potentials proposed poses and paths, and rev-vdW-DF2 gave the structures and the adsorbates' harmonic vibrations. r²SCAN+rVV10, optB88-vdW and RPBE are single points on those. optB88-vdW is close kin to rev-vdW-DF2, so their agreement shows little. RPBE has no dispersion, and can leave a molecule unbound on those structures, which acts as a false barrier to its landing, so its kinetics means little for bulky precursors.", "network": "The steps were listed by rule: the loss of each ligand, the scissions of small fragments, chosen transfers of H and of ligands, and the ways to volatile products. A step outside that list may be faster. A metal complex or silane that any of our cycles doses is taken only in the pose in which it lands, even where a step makes it on the face. Some have a form that is lower by 0.2 to about 2 eV, so such a step can be far too slow. A larger ligand breaks down only by the one or two routes that a rough search with the learned potential PET-MAD found easiest, and takes H in one order. That choice matters: for one Ru precursor, adding other cycles' carbon fragments cut the growth 7 to 600 times, and the precursor's own deposition thousands of times.", "rates": "Harmonic transition-state theory, on the adsorbates' own modes less a saddle's lowest, with those under 50 cm⁻¹ raised to that, and ideal gases with their full entropy. There's no tunnelling, and equivalent paths count once. Diffusion and a molecule's landing in its adsorbed state are assumed to have no barrier. An atom joins or leaves a solid, with no barrier, as a bare adatom. On a flat face a lone one usually lies well above the solid, so the last ligand may leave more easily at a real step or island. A metal atom can also do so with one of the face's O, as at a kink, and in a further run with one halogen. Either can give etching, which may or may not be real. Where DFT's layers of a compound film's own elements, or of Al or Zn, gather into islands, atoms also pass straight between those and the solids, which can speed etching as well as growth, though a step's values are a lone adatom's. Other atoms first have to leave theirs.", "simulation": "Our own mean-field rate equations, with 15 sites a nm² and nothing fitted to measurements, ran from the clean face for up to 100 cycles. Residues can go on building up for thousands, so even a growth that isn't marked as still changing may later fall, or stop. By-products never return, one with a metal, Si or B but no C or H leaves no faster than its vapour pressure in that functional allows (where it isn't also a reactant, and the calculated solids and 100 Pa of O2 can make it up; RPBE's is often many powers of ten above the others', and can give false etching), and the face keeps its structure. In a cycle, residues stay on top and block the face, and a solid that their chemical potentials favour is only noted. The precursor was also run by itself, on the steps that all its cycles on this face share, and once more with its metal's carbides, nitrides, oxides and phosphides free to grow and one atomic layer of the film within reach. Any carbon of its own can also become graphite, with no barrier, in a third such run, and in no other. In those three its own O, and its N except on a nitride, are crowded as its other fragments are. No other solid has a surface of its own, so the model can miss the growth of an oxide that ends a real window. The cycles ended sooner only where they repeated exactly, or were very slow to integrate. Any others are marked as still changing if their deposit varied by over 5% plus 0.005 atoms a nm² in the last 30, unless they swing. A swing's mean can depend on the time steps. The metal and each calculated compound of the film's two elements can grow, with no barrier to nucleation or to mixing, though a bare metal atom reaches a compound only through its pure solid, and one atomic layer of the earlier film can react in each cycle, or in the whole of a reactant's run by itself. Many windows rest on that depth. Si or B that nothing takes up stays adsorbed, so its dose limits itself by assumption. Bare foreign adatoms that are under 1e-20 a site name no solid, unless the face also holds islands of them, or bare carbon chains.", "crowding": "A fragment's binding weakens as in DFT's layers of it, or of one with the same two or more atoms other than H, and steeply beyond the densest, which a small cell can make too sharp for a large ligand. Any other, and NH3, is raised by the layer's spreading pressure times its van der Waals footprint, and if it's volatile by at most its binding. Any attraction in DFT's layers is left out, unless single atoms gather into islands. A gas with a calculated vapour pressure counts as volatile above 1e-4 Pa, a sharp switch that can itself start or stop the growth. Only this cycle's own layers lend their curves, so another cycle on this face may crowd the same fragment differently. A molecule that may lie on top of the layer takes almost no room, so one that evaporates slowly can pile up past a layer. A metal complex's saddle is raised as its reactants are, and any other by the mean of its two sides. There are no hydrogen bonds between unlike species, so NH3 and H2O are hindered too much. In 5678 of our rev-vdW-DF2 calculations of a fragment or a saddle in a layer of another, made after this rule was chosen, the mean rise was 0.52 eV, and 0.80 eV by this rule, whose mean error was 0.50 eV (77% of the rises' mean size). 40% of those layers were of O, CO, Cl or F, and 75% on pure metals. A full layer can jam, since a step's products need their whole size in it, which can give a false lack of growth. Growth can be very sensitive to those sizes: making one residue 7% smaller cut one cycle's a hundredfold, and giving fragments that differ only in H their own sizes, in place of one, moved some onsets by over 200 K, in several functionals alike. The model also assumes that H crowds only H, that bare metal atoms crowd only each other, that a co-reactant's own O, N, halogen, Si, B, Al or Zn species crowd only each other (but for O beside a halide or oxide precursor), and that all the rest crowd each other. In DFT's layers those groups do crowd each other. The assumption stands in for a real layer's defects and for reactions on top of it, so the groups' amounts can add up to more than a real face holds. One further run has a single group. Where a layer was calculated in two cells, and its lone fragment binds more strongly in the wider one than in the narrower, that gain is left out, as is any smaller repulsion."}, "checks_against_measurements": ["This model missed our pass mark against published processes (70% of each outcome right, and temperatures within 50 K, better than guessing their median and 75% in order). So did an earlier version, whose cases guided its changes. It ran at its own doses, on flat faces, and is fitted to no case, but wasn't built blind to any. Growth counted, self-limited or not, at any temperature that the paper tried, unless one foreign solid stayed favoured. The figures are rev-vdW-DF2's. Its new cases are too few for a pass. Of 6 processes that grew the metal, it grew it in 3, but all of those are just old cases with one more dose. In 6 that grew an oxide or a nitride, it grew no metal, but nothing else either. For 7 precursors, its temperatures of decomposition were a mean 219 K from the published ones (42% of the absolute temperature; +162 K with its sign), or 120 K (23%; +40 K) if their carbon can become graphite, against 85 K for guessing their median. Many of the published ones are only upper bounds, and one is disputed. On the old cases, which are no test of the changes, it grew the metal in 19 of the 24 that did (RPBE in 4, and rev-vdW-DF2 in 2 if every adsorbate crowds every other), and wrongly in 3 of the 11 that didn't. It was off by 78 K (16%; +58 K) in 18 lowest reported temperatures of growth, against 47 K for guessing, and by 267 K (50%; +255 K) in 8 of decomposition, or 126 K (24%; +37 K) with graphite, against 86 K. Temperatures outside 50 to 650 °C count as those ends, and without graphite 9 of the 15 precursors didn't decompose below 650 °C. Most of the processes that grew the metal burn the ligands of Ru, Rh or Ir, and none confirms the model's growth from a chloride, or of a silicide or an aluminide.", "Against the tabulated enthalpies of 26 whole reactions of 12 precursors (halides, carbonyls and RuO₄), for each molecule of precursor, the mean absolute error was 1.57 eV (47% of the mean size) in rev-vdW-DF2, 1.59 (47%) in r²SCAN+rVV10, 1.94 (57%) in optB88-vdW and 1.76 (52%) in RPBE. Every one was too far uphill in every method, so the methods' spread doesn't show this error. VASP repeated three of them in all but RPBE, and was a further 0.05 to 0.36 eV uphill (2% to 13% of the error). In rev-vdW-DF2, 93 differences between them of over 0.3 eV (5.1 on average) were 15% off, and 95% had the right sign. So rev-vdW-DF2 missed our pass mark (0.5 eV and 15%). For 3 that burn two precursors' ligands, the mean absolute error was 5.53 eV (8.9% of the mean size) in rev-vdW-DF2, 4.46 (7.1%) in r²SCAN+rVV10, 5.67 (9.1%) in optB88-vdW and 4.88 (7.8%) in RPBE. So rev-vdW-DF2 missed our pass mark (the same).", "Against 15 barriers of small molecules on Ru, Rh, Ir and NiAl, derived from measurements (three are those of functionals that match molecular beams, one of them RPBE), the mean absolute error was 0.41 eV (46% of the mean size) in rev-vdW-DF2, 0.50 (55%) in r²SCAN+rVV10, 0.35 (39%) in optB88-vdW and 0.16 (18%) in RPBE. On average rev-vdW-DF2 put the 7 from the gas 0.56 eV (77%) too low, the 5 splittings on the surface 0.29 eV (31%) too low and the 3 recombinations 0.28 eV (22%) too high. In rev-vdW-DF2, 29 differences between them of over 0.2 eV (0.87 on average) were 58% off, and 86% had the right sign. So rev-vdW-DF2 missed our pass mark (0.2 eV and 25%, with differences under 50% off and 85% right in sign). RPBE met it. Trends between faces are barely tested. No measured case had a halogen, a precursor or a large ligand, or was on Mo or a silicide.", "Against 9 binding energies of H, O and small molecules on Ru, Rh and Ir, derived from measurements, the mean absolute error was 0.33 eV (29% of the mean size) in rev-vdW-DF2, 0.49 (43%) in r²SCAN+rVV10, 0.33 (29%) in optB88-vdW and 0.29 (25%) in RPBE. In rev-vdW-DF2, all of them were too strong. RPBE's error is mostly that of NH₃ and two alkanes, which it binds too weakly or not at all. In rev-vdW-DF2, 7 differences between them of over 0.2 eV (0.61 on average) were 25% off, and 100% had the right sign. So rev-vdW-DF2 missed our pass mark (0.2 eV and 25%, with differences under 50% off and 85% right in sign). Trends between faces are barely tested. No measured case had a halogen, a precursor or a large ligand, or was on Mo or a compound."], "this_network": {"fragments": 59, "steps": {"with a saddle": 83, "with no saddle on their lowest proposed path": 3, "dropped, since a fragment of theirs falls apart by itself": 1}, "layers": 13}, "how_steps_are_given": "Each functional's list is the reaction energy and the barrier (electronic, in eV), and log10 of the rate constant per second at 200, 300 and 400 °C. All are for the bare face, and count from reactants that lie apart, so crowding changes them. A rate is the constant times each reactant's coverage, and a landing's is for one site at its dose's pressure. The bonds and the prefactor are rev-vdW-DF2's, and the prefactor goes with the electronic barrier at 300 °C. The lists of fastest steps rank only scissions, chosen transfers and desorption, and not additions or most other reverse steps, which may be faster.", "cycle": {"simulation": "rev-vdW-DF2's at 225 °C", "outcome": "unlimited growth, off the film's composition, with solid C favoured", "its last cycle's balance for each Ni atom, to two figures, without traces but with side reactions, which an endless supply of gas can make huge": "Ni(CH2CHCH2)2(g) + 0.35 H2(g) → 0.99 Ni(s) + 1.4 CH3CHCH2(g) + 0.66 CH2CCH2(g)", "route": "One closed route along that cycle's net flows, for one unit of Ni. Others run beside it, so its net reaction needn't be the balance. On balance this route takes up no SiCl4.", "net": {"reaction": "Ni(CH2CHCH2)2(g) + H2(g) → Ni(s) + 2 CH3CHCH2(g)", "electronic energy, and free energy at 200, 300 and 400 °C with each gas at 1 bar, in eV": {"rev-vdW-DF2": [-1.65, -1.72, -1.77, -1.82], "r²SCAN+rVV10": [-1.73, -1.8, -1.85, -1.9], "optB88-vdW": [-1.66, -1.73, -1.79, -1.83], "RPBE": [-1.68, -1.75, -1.8, -1.85]}, "agreement": "The functionals agree on the sign at 300 °C, where they differ by up to 0.08 eV, or 4% of its mean size.", "by_other_methods": {"about": "Enthalpy at 298 K, partly from measurement. The gases and the solid's free atoms are in each method, in Gaussians, with rev-vdW-DF2's vibrations. The atoms condense by their elements' measured enthalpies of sublimation (CRC Handbook, 2000), and a compound forms from its elements in rev-vdW-DF2. It has no spin–orbit coupling, whose lowering of a heavy atom would put deposition further downhill. No rate or simulation uses it. Against the tabulated enthalpies of 12 reductions of gaseous halides and oxides by H₂, the mean absolute error was 0.46 eV (20% of the mean size) in ωB97M-V, 0.55 (23%) in ωB97M(2) and 0.35 (15%) in CCSD(T). So ωB97M-V missed our pass mark (0.5 eV and 15%). On the 26 reactions by which the slabs' methods were checked, the mean absolute error was 0.72 eV (21% of the mean size) in ωB97M-V, 0.85 (25%) in ωB97M(2) and 0.32 (9.4%) in CCSD(T). On the 3 that burn ligands, the mean absolute error was 1.68 eV (2.7% of the mean size) in ωB97M-V, 1.68 (2.7%) in ωB97M(2) and 0.32 (2.1%) in CCSD(T) (on the 1 that gave a value). No scored case had Rh or Ir. The double hybrid ωB97M(2) can break down on Ni and Co complexes: it gives 4.0 eV for Ni(CO)4 → Ni + 4 CO, over twice CCSD(T)'s 1.9. No scored case had Co.", "enthalpy_at_25_°C_eV": {"CCSD(T)": -1.4, "ωB97M-V": -2.3, "ωB97M(2)": -0.5}}}, "doses": [{"dose": "Ni(CH2CHCH2)2", "sum": "Ni(s) + Ni(CH2CHCH2)2(g) → 2 Ni(CH2CHCH2)*", "steps": [{"step": "Ni(CH2CHCH2)2(g) → Ni(CH2CHCH2)2*", "rev-vdW-DF2": [-2.9, 0.0, 3.8, 3.8, 3.8], "r²SCAN+rVV10": [-3.17, 0.0, 3.8, 3.8, 3.8], "optB88-vdW": [-2.99, 0.0, 3.8, 3.8, 3.8], "RPBE": [-1.52, 0.0, 3.8, 3.8, 3.8]}, {"step": "Ni(CH2CHCH2)2* → Ni(CH2CHCH2)* + CH2CHCH2*", "rev-vdW-DF2": [-0.58, 0.17, 11.3, 11.7, 11.9], "r²SCAN+rVV10": [-0.65, 0.15, 11.5, 11.8, 12.1], "optB88-vdW": [-0.49, 0.15, 11.5, 11.8, 12.0], "RPBE": [-0.61, 0.08, 12.3, 12.5, 12.6], "bonds_at_the_saddle": "Ni–C 2.82 Å", "log10_prefactor": 13.1}, {"step": "Ni(s) → Ni*", "reaction_energy_eV": {"rev-vdW-DF2": -0.28, "r²SCAN+rVV10": -0.28, "optB88-vdW": -0.23, "RPBE": -0.4}}, {"step": "Ni* + CH2CHCH2* → Ni(CH2CHCH2)*", "rev-vdW-DF2": [-0.27, 0.6, 7.1, 8.3, 9.1], "r²SCAN+rVV10": [-0.3, 0.67, 6.4, 7.7, 8.6], "optB88-vdW": [-0.24, 0.58, 7.4, 8.5, 9.3], "RPBE": [-0.3, 0.52, 8.0, 9.0, 9.7], "bonds_at_the_saddle": "Ni–C 2.02 Å", "log10_prefactor": 13.6}]}, {"dose": "H2", "sum": "2 Ni(CH2CHCH2)* + H2(g) → 2 Ni(s) + 2 CH3CHCH2(g)", "steps": [{"step": "Ni(CH2CHCH2)* → Ni* + CH2CHCH2*", "times": "2", "rev-vdW-DF2": [0.27, 0.88, 3.4, 5.0, 6.1], "r²SCAN+rVV10": [0.3, 0.98, 2.3, 4.1, 5.4], "optB88-vdW": [0.24, 0.82, 4.0, 5.5, 6.5], "RPBE": [0.3, 0.82, 4.0, 5.5, 6.5], "bonds_at_the_saddle": "Ni–C 2.02 Å", "log10_prefactor": 12.7}, {"step": "H2(g) → H2*", "rev-vdW-DF2": [-0.05, 0.0, 5.8, 5.7, 5.7], "r²SCAN+rVV10": [-0.04, 0.0, 5.8, 5.7, 5.7], "optB88-vdW": [-0.06, 0.0, 5.8, 5.7, 5.7], "RPBE": [0.02, 0.02, 5.8, 5.7, 5.7]}, {"step": "H2* → 2 H*", "rev-vdW-DF2": [-0.52, 0.8, 1.8, 3.0, 3.9], "r²SCAN+rVV10": [-0.79, 0.79, 1.9, 3.2, 4.0], "optB88-vdW": [-0.54, 0.83, 1.5, 2.8, 3.7], "RPBE": [-0.45, 0.91, 0.6, 2.1, 3.1], "bonds_at_the_saddle": "H–H 1.08 Å", "log10_prefactor": 10.1}, {"step": "CH2CHCH2* + H* → CH3CHCH2*", "times": "2", "rev-vdW-DF2": [-0.15, 0.72, 6.9, 8.2, 9.1], "r²SCAN+rVV10": [-0.06, 0.79, 6.1, 7.6, 8.6], "optB88-vdW": [-0.13, 0.76, 6.4, 7.8, 8.8], "RPBE": [-0.24, 0.59, 8.2, 9.3, 10.0], "bonds_at_the_saddle": "C–H 1.38 Å", "log10_prefactor": 14.5}, {"step": "CH3CHCH2* → CH3CHCH2(g)", "times": "2", "rev-vdW-DF2": [1.07, 1.07, 7.2, 9.0, 10.3], "r²SCAN+rVV10": [1.23, 1.23, 5.4, 7.6, 9.1], "optB88-vdW": [1.1, 1.1, 6.8, 8.7, 10.1], "RPBE": [0.33, 0.33, 13.0, 13.1, 13.1], "log10_prefactor": 18.4}, {"step": "Ni* → Ni(s)", "times": "2", "reaction_energy_eV": {"rev-vdW-DF2": 0.28, "r²SCAN+rVV10": 0.28, "optB88-vdW": 0.23, "RPBE": 0.4}}]}]}, "competing_reactions": {"fastest_steps_of_each_reactant_and_ligand": {"Ni(CH2CHCH2)2*": [{"step": "Ni(CH2CHCH2)2* → Ni(CH2CHCH2)* + CH2CHCH2*", "values": "as above"}, {"step": "Ni(CH2CHCH2)2* + H* → Ni(CH2CHCH2)* + CH3CHCH2*", "note": "Its top is the highest of several saddles.", "rev-vdW-DF2": [-0.73, 0.65, 6.2, 7.5, 8.5], "r²SCAN+rVV10": [-0.71, 0.81, 4.5, 6.2, 7.3], "optB88-vdW": [-0.62, 0.68, 5.9, 7.3, 8.3], "RPBE": [-0.85, 0.54, 7.4, 8.5, 9.3], "bonds_at_the_saddle": "Ni–C 2.75 Å, C–H 1.10 Å", "log10_prefactor": 13.3}, {"step": "Ni(CH2CHCH2)2* → Ni(CH2CHCH2)(CH2CHCH)* + H*", "rev-vdW-DF2": [0.16, 1.34, 0.5, 2.6, 4.2], "r²SCAN+rVV10": [-0.01, 1.38, 0.0, 2.3, 3.9], "optB88-vdW": [0.17, 1.38, 0.1, 2.3, 3.9], "RPBE": [0.18, 1.41, -0.3, 2.0, 3.7], "bonds_at_the_saddle": "C–H 1.62 Å", "log10_prefactor": 14.5}, {"step": "Ni(CH2CHCH2)2* → Ni(CH2CHCH2)2(g)", "rev-vdW-DF2": [2.9, 2.9, -12.0, -6.8, -3.1], "r²SCAN+rVV10": [3.17, 3.17, -14.9, -9.2, -5.2], "optB88-vdW": [2.99, 2.99, -12.9, -7.6, -3.8], "RPBE": [1.52, 1.52, 2.7, 5.3, 7.2], "log10_prefactor": 18.7}], "SiCl4*": [{"step": "SiCl4* → SiCl4(g)", "rev-vdW-DF2": [0.4, 0.4, 12.0, 12.6, 12.9], "r²SCAN+rVV10": [0.42, 0.42, 11.8, 12.4, 12.8], "optB88-vdW": [0.52, 0.52, 10.8, 11.6, 12.1], "RPBE": [-0.23, 0.0, 13.0, 13.1, 13.1], "log10_prefactor": 16.1}, {"step": "SiCl4* → SiCl3* + Cl*", "rev-vdW-DF2": [-1.06, 0.61, 5.9, 7.0, 7.8], "r²SCAN+rVV10": [-1.16, 0.79, 4.0, 5.4, 6.4], "optB88-vdW": [-1.07, 0.62, 5.8, 7.0, 7.8], "RPBE": [-0.8, 1.05, 1.3, 3.2, 4.5], "bonds_at_the_saddle": "Si–Cl 2.27 Å", "log10_prefactor": 12.4}], "H2*": [{"step": "H2* → H2(g)", "rev-vdW-DF2": [0.05, 0.05, 11.3, 11.2, 11.1], "r²SCAN+rVV10": [0.04, 0.04, 11.4, 11.3, 11.2], "optB88-vdW": [0.06, 0.06, 11.1, 11.1, 11.0], "RPBE": [-0.02, 0.0, 12.0, 11.8, 11.6], "log10_prefactor": 11.6}, {"step": "H2* → 2 H*", "values": "as above"}], "CH2CHCH2*": [{"step": "CH2CHCH2* → CH2CCH2* + H*", "rev-vdW-DF2": [0.18, 1.29, 1.3, 3.5, 5.0], "r²SCAN+rVV10": [0.05, 1.21, 2.2, 4.2, 5.6], "optB88-vdW": [0.23, 1.4, 0.1, 2.5, 4.2], "RPBE": [0.29, 1.42, 0.0, 2.4, 4.1], "bonds_at_the_saddle": "C–H 1.73 Å", "log10_prefactor": 14.8}, {"step": "CH2CHCH2* → CH2CHCH* + H*", "rev-vdW-DF2": [0.25, 1.54, -0.6, 2.0, 3.8], "r²SCAN+rVV10": [0.1, 1.57, -0.9, 1.8, 3.6], "optB88-vdW": [0.21, 1.61, -1.3, 1.4, 3.4], "RPBE": [0.17, 1.52, -0.4, 2.2, 4.0], "bonds_at_the_saddle": "C–H 1.41 Å", "log10_prefactor": 15.5}, {"step": "CH2CHCH2* → CH2CH* + CH2*", "rev-vdW-DF2": [0.81, 1.84, -5.0, -1.7, 0.7], "r²SCAN+rVV10": [0.8, 1.83, -4.9, -1.6, 0.8], "optB88-vdW": [0.77, 1.86, -5.1, -1.8, 0.6], "RPBE": [0.71, 1.95, -6.0, -2.5, 0.0], "bonds_at_the_saddle": "C–C 2.54 Å", "log10_prefactor": 14.6}]}, "the_precursor_alone": {"about": "One dose and purge of the precursor on the clean face at 400 °C, in rev-vdW-DF2's simulation.", "gases_given_off_less_taken_up_per_nm2": {"CH2CCH2(g)": 820, "Ni(CH2CHCH2)2(g)": -820, "CH3CHCH2(g)": 820, "H2(g)": 0.18, "C2H2(g)": 0.05, "CH3(g)": 0.023, "C2H4(g)": 0.011}, "left_on_each_nm2": {"Ni*": 16}, "one_of_its_routes": "Ni(CH2CHCH2)2(g) → Ni(s) + CH3CHCH2(g) + CH2CCH2(g)", "steps": [{"step": "Ni(CH2CHCH2)2(g) → Ni(CH2CHCH2)2*", "values": "as above"}, {"step": "Ni(CH2CHCH2)2* → Ni(CH2CHCH2)* + CH2CHCH2*", "values": "as above"}, {"step": "Ni(CH2CHCH2)* → Ni(CH2CCH2)* + H*", "rev-vdW-DF2": [0.79, 1.73, -3.0, -0.1, 2.0], "r²SCAN+rVV10": [0.78, 1.83, -4.1, -1.0, 1.3], "optB88-vdW": [0.77, 1.74, -3.1, -0.1, 2.0], "RPBE": [0.88, 1.71, -2.7, 0.2, 2.2], "bonds_at_the_saddle": "C–H 2.04 Å", "log10_prefactor": 15.2}, {"step": "Ni(CH2CCH2)* → Ni* + CH2CCH2*", "rev-vdW-DF2": [-0.34, 0.27, 9.9, 10.4, 10.8], "r²SCAN+rVV10": [-0.42, 0.31, 9.5, 10.1, 10.5], "optB88-vdW": [-0.3, 0.21, 10.6, 11.0, 11.3], "RPBE": [-0.29, 0.14, 11.4, 11.6, 11.8], "bonds_at_the_saddle": "Ni–C 2.88 Å", "log10_prefactor": 12.8}, {"step": "CH2CHCH2* + H* → CH3CHCH2*", "values": "as above"}, {"step": "CH3CHCH2* → CH3CHCH2(g)", "values": "as above"}, {"step": "CH2CCH2* → CH2CCH2(g)", "rev-vdW-DF2": [2.04, 2.04, -2.7, 0.9, 3.5], "r²SCAN+rVV10": [2.32, 2.32, -5.7, -1.5, 1.4], "optB88-vdW": [1.99, 1.99, -2.1, 1.4, 3.9], "RPBE": [1.17, 1.17, 6.5, 8.6, 10.0], "log10_prefactor": 18.9}, {"step": "Ni* → Ni(s)", "values": "as above"}]}, "by_thermodynamics": {"about": "Each reactant's most favourable overall reaction by itself or with the film, whatever its rate, among the calculated solids and this network's gases, by rev-vdW-DF2's free energy at 300 °C.", "Ni(CH2CHCH2)2": {"reaction": "7 NiSi2(s) + Ni(CH2CHCH2)2(g) → 8 NiSi(s) + 6 SiC(s) + 5 H2(g)", "electronic energy, and free energy at 200, 300 and 400 °C with each gas at 1 bar, in eV": {"rev-vdW-DF2": [-5.51, -8.08, -8.41, -8.75], "r²SCAN+rVV10": [-5.16, -7.73, -8.06, -8.4], "optB88-vdW": [-6.1, -8.66, -8.99, -9.33], "RPBE": [-2.98, -5.55, -5.88, -6.22]}, "agreement": "The functionals agree on the sign at 300 °C, where they differ by up to 3.11 eV, or 40% of its mean size."}, "SiCl4": "none", "H2": "none"}, "decomposition_in_the_gas": {"method": "Single points in Gaussian bases in our DFT code, on PBE0-D3(BJ) structures, for the single steps that a search with the learned potential OrbMol-v2 found likeliest. Saddles have transition-state theory's rates, and bonds that break without one a ceiling, from rejoining at every collision. The rates are for 10 Pa of the vapour in 100 Pa of N2, and are forward ones alone, so less is lost where the products rejoin. Surfaces, chains and routes of several steps aren't counted, and can be far faster. Against 5 measured rates of silanes' and aluminium alkyls' eliminations at high pressure, the rates were off by a mean factor of 18.1 in ωB97M-V, 19.8 in PBE0-D3(BJ) and 86.0 in r²SCAN-D4. As free-energy barriers, in ωB97M-V, 8 differences between them of over 0.2 eV (0.68 on average) were 29% off, and 100% had the right sign. So ωB97M-V missed our pass mark (tenfold, with differences under 50% off and 85% right in sign). No transition metal's rate was checked, nor the slowing at low pressure. These rates aren't in the simulation.", "Ni(CH2CHCH2)2": {"fastest_at_400_°C": "Ni(CH2CHCH2)2 → Ni + CH2CHCH2CH2CHCH2", "doubts": ["Some of these results are doubtful; see the notes after them."], "log10 of a ceiling on the calculated channels' forward rate per second at 200, 300 and 400 °C": {"ωB97M-V": [-9.1, -4.5, -1.2], "PBE0-D3(BJ)": [-11.0, -6.0, -2.5], "r²SCAN-D4": [-18.6, -11.8, -7.0], "ωB97M(2)": [-25.7, -17.7, -12.1], "CCSD(T)": [-18.4, -12.1, -7.7]}, "notes_on_the_results": {"doubts": ["The fastest channel, Ni(CH2CHCH2)2 → Ni + CH2CHCH2CH2CHCH2, needs a change of spin, so its real rate may be lower by many powers of ten.", "ωB97M-V's energy of Ni(CH2CHCH2)2 → Ni + CH2CHCH2CH2CHCH2 is 84 kJ/mol below CCSD(T)'s 334 (both electronic), so the main value is unsure.", "The energy of Ni(CH2CHCH2)2 → Ni + CH2CHCH2CH2CHCH2 by ωB97M(2) lies 66 kJ/mol outside the other functionals' 250 to 357 (all electronic). Either side may be wrong."]}}, "SiCl4": {"fastest_at_400_°C": "SiCl4 → SiCl3 + Cl", "log10 of a ceiling on the calculated channels' forward rate per second at 200, 300 and 400 °C": {"ωB97M-V": [-33.7, -25.2, -19.3], "PBE0-D3(BJ)": [-31.8, -23.6, -18.0], "r²SCAN-D4": [-31.6, -23.5, -17.9], "ωB97M(2)": [-33.3, -24.9, -19.1], "CCSD(T)": [-32.7, -24.4, -18.6]}}, "H2": {"fastest_at_400_°C": "H2 → 2 H", "log10 of a ceiling on the calculated channels' forward rate per second at 200, 300 and 400 °C": {"ωB97M-V": [-39.8, -31.6, -25.8], "PBE0-D3(BJ)": [-38.0, -30.1, -24.5], "r²SCAN-D4": [-39.4, -31.3, -25.6], "ωB97M(2)": [-39.8, -31.6, -25.8], "CCSD(T)": [-40.2, -31.9, -26.1]}}}}, "simulated_growth": {"about": "Simulated every 25 °C. Growth is the metal's atoms a nm² in the last cycle, and counts from 0.15. It's unlimited, as in chemical vapour deposition, if it's over 30 or if a dose of the precursor by itself still deposits over a quarter as much after 200 to 1,900 s of it, on the shared steps, which lack any traps or routes that this cycle's add. That deposit may then still be changing, by tenfold or more. What one reactant deposits otherwise is named at about that share, and etching is a net loss of the metal. Such rates assume an endless supply of gas. Self-limited growth needn't be saturated, since the cycle may clear the residues that stop a reactant by itself. A window is where growth is self-limited, the metal's share of the deposit is within 9 at.% of the film's, the precursor doesn't go on depositing with its residues, and no foreign solid is named. One is named only if it's favoured at the end of every dose (in unlimited growth, of the precursor's), among the elements and the incomplete set of compounds, nearly all binary, that were calculated. The face also has to hold over one atom a nm² of each of its foreign elements, even if only in whole ligands, so a solid may be favoured within a window too. Of several, the one that gains most for each of its atoms is named, though another may be more stable. All four functionals put every checked deposition from a halide, a carbonyl or RuO4 too far uphill, by about half of its enthalpy's mean size, so a lack of growth, or etching, may be false even where they agree.", "doubt": "Any metal from the precursor by itself grows at this compound face's rates, though it would soon cover the face, so such growth may be false. The precursor's carbon has no sink in the model's main runs, so any that stays shuts the face, and limits the growth by assumption. A lack of deposition by the precursor alone, or a window's upper end, is therefore no sign that it's stable. In the other limit, if its carbon can also become graphite with no barrier, which may be too easy, the precursor alone first goes on depositing at 250 °C in rev-vdW-DF2. Only bare C atoms and chains become graphite, so any other fragments can jam the face, and delay that by over 100 K. Growth counts as self-limited at 300 °C in optB88-vdW, though it's unlimited at a lower temperature. Only thresholds tell the two apart, so it may still rise in step with the dose. At 225 °C in RPBE, where no growth is given, Ni starts to deposit within 200 more cycles, though perhaps not as the pure film. A functional was run so long at one temperature at most, so growth may start late at others too. Near or below the simulated amounts of Ni* and CH2CHCH2*, DFT's layers rebuild the face or react, so their saturation is unsure, and a real face may go on reacting.", "rev-vdW-DF2": {"outcomes": {"50 to 125 °C": "no growth of NiSi2", "150 to 200 °C": "no growth of NiSi2, with solid C favoured", "225 to 650 °C": "unlimited growth, off the film's composition, with solid C favoured"}, "°C": [100, 150, 200, 250, 300, 350, 400], "Ni in a cycle": [0.053, 0, 0.028, 0.85, 8.5, 89, 800], "Si in a cycle": [0.026, 0, 0, 0, 0.012, 0.089, 0.39], "Ni from the precursor alone, with no sink for its carbon": [0.013, 0.018, 0.018, 0.42, 8.0, 89, 800], "Ni from the precursor alone, if its residues can form solids, and its carbon graphite, with no barrier": [0.013, 0.018, 0.018, 0.42, 8.0, 89, 800], "still_changing_in_the_last_cycle": "75 to 100 °C", "earlier_cycles_that_did_grow_where_the_last_doesn't,_if_ten_or_more": {"100 °C": 13}, "C left in broken ligands by its first dose": [9.4, 0.98, 3.1, 1.8, 0.13, 0, 0], "at_200_°C_where_the_cycles_give_no_growth": {"left_on_each_nm2": {"Ni*": 16, "NiCl*": 3.8, "Ni(CH2CHCH2)*": 3.6, "Cl*": 0.6}, "most_limiting_step": "H2* → 2 H*, in the dose and purge of H2. Its barrier on the bare face is 0.80 eV. Made ten times faster both ways, it raises the growth a few cycles later from 0.034 to 0.12, the most of 6 tried that pile up no residue. Over the last 20 of 200 more cycles the mean growth is 0.14 with that haste, and 0.047 without."}}, "r²SCAN+rVV10": {"outcomes": {"50 to 200 °C": "no growth of NiSi2", "225 °C": "unlimited growth, off the film's composition", "250 to 650 °C": "unlimited growth, off the film's composition, with solid C favoured"}, "°C": [100, 150, 200, 250, 300, 350, 400], "Ni in a cycle": [0, 0.022, 0.068, 0.63, 6.0, 42, 250], "Si in a cycle": [0, 0.0094, 0, 0, 0, 0.011, 0.057], "Ni from the precursor alone, with no sink for its carbon": [0, 0.006, 0.017, 0.49, 5.0, 40, 250], "Ni from the precursor alone, if its residues can form solids, and its carbon graphite, with no barrier": [0, 0.006, 0.017, 0.49, 5.0, 40, 250], "still_changing_in_the_last_cycle": "150 to 175 °C", "earlier_cycles_that_did_grow_where_the_last_doesn't,_if_ten_or_more": {"50 °C": 18, "75 °C": 19, "200 °C": 10}, "C left in broken ligands by its first dose": [11, 9.3, 7.3, 0.61, 0.51, 0.8, 0.36], "at_200_°C_where_the_cycles_give_no_growth": {"left_on_each_nm2": {"Ni*": 16, "Ni(CH2CHCH2)*": 3.6, "NiCl*": 1.8, "Cl*": 0.89}, "most_limiting_step": "CH2CHCH2* → CH2CCH2* + H*, in the dose and purge of Ni(CH2CHCH2)2. Its barrier on the bare face is 1.21 eV. Made ten times faster both ways, it raises the growth a few cycles later from 0.068 to 0.35, the most of 6 tried that pile up no residue. Over the last 20 of 200 more cycles the mean growth is 0.35 with that haste, and 0.07 without."}}, "optB88-vdW": {"outcomes": {"50 to 125 °C": "no growth of NiSi2", "150 to 200 °C": "no growth of NiSi2, with solid C favoured", "225 °C": "self-limited growth, off the film's composition, with solid C favoured", "250 to 275 °C": "unlimited growth, off the film's composition, with solid C favoured", "300 °C": "self-limited growth, off the film's composition", "325 to 650 °C": "unlimited growth, off the film's composition, with solid C favoured"}, "°C": [100, 150, 200, 250, 300, 350, 400], "Ni in a cycle": [0.011, 0.0081, 0.068, 1.5, 8.3, 78, 420], "Si in a cycle": [0.0051, 0, 0, 0, 0.019, 0.1, 0.44], "Ni from the precursor alone, with no sink for its carbon": [0.021, 0.019, 0.015, 0.63, 0.3, 73, 410], "Ni from the precursor alone, if its residues can form solids, and its carbon graphite, with no barrier": [0.021, 0.019, 0.015, 0.63, 0.3, 74, 420], "still_changing_in_the_last_cycle": "100 to 125 and 200 °C", "earlier_cycles_that_did_grow_where_the_last_doesn't,_if_ten_or_more": {"125 °C": 44}, "C left in broken ligands by its first dose": [9.4, 9.5, 3.7, 5.2, 6.7, 2.4, 0.13], "at_200_°C_where_the_cycles_give_no_growth": {"left_on_each_nm2": {"Ni*": 16, "NiCl*": 2.9, "Cl*": 2.8, "Ni(CH2CHCH2)*": 2.5}, "most_limiting_step": "H2* → 2 H*, in the dose and purge of H2. Its barrier on the bare face is 0.83 eV. Made ten times faster both ways, it raises the growth a few cycles later from 0.067 to 0.2, the most of 6 tried that pile up no residue. Over the last 20 of 200 more cycles the mean growth is 0.22 with that haste, and 0.066 without."}}, "RPBE": {"outcomes": {"50 to 100 °C": "no growth of NiSi2", "125 to 225 °C": "no growth of NiSi2, with solid C favoured", "250 °C": "unlimited growth, off the film's composition", "275 to 325 °C": "unlimited growth, off the film's composition, with solid C favoured", "350 to 650 °C": "unlimited growth, off the film's composition"}, "°C": [100, 150, 200, 250, 300, 350, 400], "Ni in a cycle": [0.0057, 0, 0.034, 2.3, 12, 140, 1200], "Si in a cycle": [0, 0, 0, 0, 0, 0, 0], "Ni from the precursor alone, with no sink for its carbon": [0, 0.023, 0.029, 1.4, 12, 140, 1200], "Ni from the precursor alone, if its residues can form solids, and its carbon graphite, with no barrier": [0, 0.023, 0.029, 1.4, 12, 140, 1200], "still_changing_in_the_last_cycle": "125 and 200 °C", "earlier_cycles_that_did_grow_where_the_last_doesn't,_if_ten_or_more": {"225 °C": 34}, "C left in broken ligands by its first dose": [9.4, 6.4, 1.7, 4.7, 7.1, 8.9, 0], "at_225_°C_where_the_cycles_give_no_growth": {"left_on_each_nm2": {"Ni*": 14, "CH2CHCH*": 2.0, "Ni(CH2CHCH2)*": 0.45}, "Ni in a cycle, as the mean of the last 20 of 200 more": 1.1, "most_limiting_step": "Ni(CH2CHCH2)* → Ni(CH2CCH2)* + H*, in the dose and purge of SiCl4. Its barrier on the bare face is 1.71 eV. Made ten times faster both ways, it raises the growth a few cycles later from 0.28 to 2.8, the most of 9 tried that pile up no residue. Over the last 20 of 200 more cycles the mean growth is 2.8 with that haste, and 1.1 without."}}, "rev-vdW-DF2, if every adsorbate crowds every other": {"50 to 150 °C": "no growth of NiSi2", "175 to 200 °C": "no growth of NiSi2, with solid C favoured", "225 to 250 °C": "no growth of NiSi2", "275 to 400 °C": "unlimited growth, off the film's composition, with solid C favoured", "425 to 650 °C": "unlimited growth, off the film's composition"}, "rev-vdW-DF2, if a metal atom can join or leave the film with one halogen, as at a kink": {"50 to 125 °C": "no growth of NiSi2", "150 to 200 °C": "no growth of NiSi2, with solid C favoured", "225 to 650 °C": "unlimited growth, off the film's composition, with solid C favoured"}}, "one_simulated_cycle": {"about": "Cycle 100 of rev-vdW-DF2's simulation at 225 °C, on each nm². Only the largest amounts are given.", "doses": [{"dose": "Ni(CH2CHCH2)2", "gases_given_off_less_taken_up": {"Ni(CH2CHCH2)2(g)": -0.18, "CH3CHCH2(g)": 0.076, "CH2CCH2(g)": 0.076}, "left_after_its_purge": {"Ni*": 16, "NiCl*": 4.2, "Ni(CH2CHCH2)*": 3.6, "Cl*": 0.46}, "change_in_solids": {"Ni(s)": -0.025}}, {"dose": "SiCl4", "gases_given_off_less_taken_up": {"CH3CHCH2(g)": 0.031, "CH2CCH2(g)": 0.03}, "left_after_its_purge": {"Ni*": 16, "NiCl*": 4.2, "Ni(CH2CHCH2)*": 3.6, "Cl*": 0.46}, "change_in_solids": {"Ni(s)": 0.058}}, {"dose": "H2", "gases_given_off_less_taken_up": {"CH3CHCH2(g)": 0.13, "H2(g)": -0.062, "CH2CCH2(g)": 0.0088}, "left_after_its_purge": {"Ni*": 16, "NiCl*": 4.2, "Ni(CH2CHCH2)*": 3.4, "Cl*": 0.46}, "change_in_solids": {"Ni(s)": 0.14}}]}, "simulated_window_up_to_400_°C": {"rev-vdW-DF2": "none", "r²SCAN+rVV10": "none", "optB88-vdW": "none", "RPBE": "none", "agreement": "No functional has one.", "rev-vdW-DF2, if every adsorbate crowds every other": "none", "rev-vdW-DF2, if a metal atom can join or leave the film with one halogen, as at a kink": "none", "self-limited growth, without the window's other conditions": {"rev-vdW-DF2": "none", "r²SCAN+rVV10": "none", "optB88-vdW": "225 and 300 °C", "RPBE": "none"}}}